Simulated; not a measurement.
{"formula": "CaRu2As2", "space_group": "I4/mmm", "property": "surface energy and work function", "of": {"face": "(1 0 1)", "termination": "As, with Ru at 0.45 Å beneath it as cut"}, "method": {"name": "r²SCAN on a slab", "program": "dft", "known_error": "In our r²SCAN tests, work functions were 0.2 eV too low on average and up to 0.7 (37 faces of 16 crystals), and five elements' mean surface energies within 21% of measurement; compounds' are untested."}, "notes": ["The surface stress is rough: in our test on one face of a metal, it went from 0.8 to 1.9 N/m with the mesh and the thickness.", "The cut breaks 17.1 Ca–As (3.26 Å), 8.6 Ru–As (2.41 Å), 8.6 Ru–Ru (2.95 Å) and 4.3 As–As (2.77 Å) bonds per nm², for the two new faces together.", "The slab is bare and stoichiometric. A learned potential (PET-OMat) chose its cut and starting positions, from which r²SCAN relaxed it. A reconstruction may have been missed, and no other thickness was tried."], "values": {"surface_energy_J_per_m2": 1.48, "work_function_eV": 4.59, "tensile_surface_stress_averaged_over_directions_N_per_m": 1.3, "outer_atoms_move_out_from_slab_middle_A": {"As": 0.03}}, "structure": {"cell": {"a": 4.179, "c": 10.365}, "sites": [["Ca", "2a", 0, 0, 0], ["Ru", "4d", 0, 0.5, 0.25], ["As", "4e", 0, 0, 0.3664]], "relaxed_in": "r²SCAN", "starting_structure": "a calculated one from the Materials Project", "slab": {"atoms": 20, "thickness_A": 15.5, "surface_cell": {"a": 4.18, "b": 5.97, "gamma": 110.5}}}, "ground_state": {"method": "r²SCAN", "program": "dft", "energy_above_hull_meV_per_atom": 0, "magnetic_order": "none"}, "notes_on_the_results": {"notes": ["Another cut of this face gives 1.6 J/m²."]}, "run_times": {"this_property": ["The learned potential PET-OMat, first guess at the structure, which DFT may not use (5 atoms): 9 s on 4 vCPUs (AMD EPYC).", "The learned potential PET-OMat, screening and relaxations of candidate slabs, 3 runs (at most 112 atoms): from 28 s (1 face) to 1.9 min (12 faces) on 16 vCPUs, summing to 3.1 min.", "r²SCAN relaxation in a fixed cell, 5 runs (cell with vacuum): from 17 s (15 atoms, 81 k-points, 5 steps) to 75 s (40 atoms, 36 k-points, 5 steps) on 16 vCPUs (AMD EPYC), summing to 3.9 min.", "r²SCAN single point, 4 runs: from 16 s (5 atoms, 13×13×13 k-mesh) to 65 s (5 atoms, 2,275 k-points) on 4 vCPUs (AMD EPYC), summing to 2.8 min.", "r²SCAN single point, 6 runs: from 24 s (10 atoms, 1,300 k-points) to 79 s (40 atoms, 65 k-points, cell with vacuum) on 16 vCPUs (AMD EPYC), summing to 5.0 min.", "Together these used 3.4 vCPU-hours.", "These runs were for 5 cuts of its faces together."]}}